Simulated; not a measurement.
{"reaction": "[Mo(OH)₄(H₂O)₂] + C₂H₅NO₂ ⇌ [Mo(C₂H₄NO₂)(OH)₃(H₂O)] + 2 H₂O", "what": "Exchange of hydroxide, oxide or water for C₂H₅NO₂, to give Mo(IV) with 1 × glycinate, at a net charge of 0", "ligand": {"name": "glycinate", "as_a_neutral_molecule": "C₂H₅NO₂", "SMILES_without_its_movable_protons,_and_with_its_donors_numbered": "[NH2:1]CC([O-:2])=[O:3]"}, "about": "An equilibrium in water at 25 °C and infinite dilution, of the sort that decides what wet etches, cleans and polishes dissolve and keep in solution. A complex here has one central atom, and is given in its lowest form found, with whatever number of bound waters that has. Ions and ligands are crossed to fill series, so many of these species would really precipitate, polymerise or react further, or form too slowly to be seen, and none of that is considered.", "series": ["Exchange of hydroxide, oxide or water for C₂H₅NO₂, to give M(IV) with 1 × glycinate, at a net charge of 0", "Exchange of hydroxide, oxide or water for L, with a charge of 0, to give Mo(IV) with 1 × L, at a net charge of 0", "Exchange of hydroxide, oxide or water for C₂H₅NO₂, to give Mo(IV) with n × glycinate, at a net charge of 0", "Exchange of hydroxide, oxide or water for C₂H₅NO₂, to give Mo(IV) with 1 × glycinate, at a net charge of q"], "method": {"solvent": "There are two models of the water, both inside a continuum. The fuller one gives each solute 12 explicit outer waters, beyond any that are bound to its centre. The other has no outer waters. The continuum has no hydrogen bonds, and hydrates small or highly charged ions too weakly, so without outer waters a reaction that neutralises charge is often too favourable by many powers of ten.", "structures": "The learned potential OrbMol-v2, with a cheap continuum and corrections from DFT, searched the number of bound waters, the donors, the protons' places, the shape and the conformation. The lowest forms were then relaxed in B3LYP-D4 by PySCF, in C-PCM water with SMD's radii, with def2-SVP on H to F, def2-TZVP on heavier atoms (less the main groups' f functions), and diffuse functions on N, chalcogens and halogens. They were ranked by their free energy in ωB97M-V, the main method, less 8 kJ/mol for each bound water, which is our estimate of its gain from outer waters. The lowest was given outer waters, as were any close second and any likely form with one or two more bound waters, which may last only among outer ones. The lowest of those was then taken, by that method and the potential's vibrations, or by DFT's own where those were in doubt. It's used in every method. The model with no outer waters uses the form from which that cluster was begun, which needn't be its own lowest. Except under its clusters, a species is described below as it is with no outer waters.", "outer_waters": "The learned potential searched about 250 arrangements of the outer waters on that form, and B3LYP-D4 relaxed the whole of the likeliest cluster in which the solute keeps its protons and ligands. Its vibrations are from one-sided differences of DFT's forces, less the potential's estimate of their anharmonic error. A solute X has the chemical potential of X(H₂O)₁₂, less that of (H₂O)₁₂ at a twelfth of the liquid's concentration. One minimum so stands for the liquid's many arrangements. Bound waters may come off as it relaxes, which leaves more than 12 outer ones, and those further ones are subtracted at water's own chemical potential. The solute's conformation isn't searched again among the waters, so it may keep an inner hydrogen bond that they would really open. A free ligand, or an ion with only water's ligands, usually has the mean of two or three independent searches. Any CCSD(T) value with outer waters is ωB97M-V's, plus what CCSD(T) changes in the reaction without them, in which each proton is for this counted as H₃O⁺ less H₂O. There is none if a species has another form among the waters.", "free_energies": "All methods share the terms for nuclear motion: a rigid rotor with B3LYP-D4's unscaled harmonic vibrations, from differences of its forces, with Grimme's free-rotor entropy for modes under about 100 cm⁻¹. Small imaginary wavenumbers, which waters' nearly free turns often give, count as real. The terms include the spin's multiplicity and the symmetry number, which for a complex and its clusters is that of its donors on the nearest ideal polyhedron, halved if it's chiral and its ligand isn't. A linear complex has the whole molecule's, if that is larger. Other forms, conformers and orbital degeneracy aren't counted. Solutes are at 1 mol/L, and water is the pure liquid.", "stand_ins": "So it searched again, with a closed-shell element standing in for the centre, for the outer waters of [Mo(OH)₄(H₂O)₂], and for the outer waters of [Mo(C₂H₄NO₂)(OH)₃(H₂O)]. DFT relaxed both results with the real element, and the second was taken if it was clearly lower or a new form.", "energies": "Final energies are single points by PySCF, in the def2-TZVPD basis with density fitting, in SMD's continuum of water at 25 °C, with SMD18's radii for Br and I and at least 2 Å for each metal. Elements past Kr have def2's scalar-relativistic core potentials, and there is no other relativity, no spin–orbit coupling and no counterpoise correction. The second continuum is C-PCM, with 1.2 times the van der Waals radii (1.32 Å for H, and at least 2.4 Å for metals) and no surface tensions. The values in a vacuum are on the same structures. There most ions with two or more negative charges don't bind their last electrons, which only the basis holds in. ωB97M-V was repeated in def2-QZVPPD, as a check of the basis. Psi4 repeated ωB97M-V as a second code, with PCMSolver's IEF-PCM on the same spheres, in the median of five tilings. It began from PySCF's orbitals in a small basis, and took from PySCF SMD's surface tensions and any core potentials' integrals. Open shells are unrestricted. Several fillings of the centre's open shell were tried where its levels lie close.", "water": "With outer waters, a water molecule's chemical potential is the step from (H₂O)₁₂ to (H₂O)₁₃, by the means of about 16 searches of each. Without them, it's that of one molecule in the continuum, at 55.34 mol/L.", "properties": "Charges, spins and Wiberg's bond orders are of ωB97M-V's orbitals in SMD, in intrinsic atomic orbitals that are built on the free atoms' Hartree–Fock orbitals. The frontier levels are that calculation's too, where the lowest empty one is often a diffuse state, and the dipole is about the centre of mass.", "tests": "Of 464 species that were searched again with twice the starts, 13 came out over 14 kJ/mol lower with outer waters, which is 2.5 powers of ten in a constant, and 13 as much higher. The largest fall was 25 kJ/mol. Of 925 searches of outer waters on ions that had several, 1 ended over 25 kJ/mol above their middle one, or the lower of two. Such a stray is left out, but wouldn't be noticed in a complex with a ligand, which nearly always has only one. In 189 reactions with no outer waters, ωB97M-V/def2-QZVPPD was 2.9 kJ/mol from the main method on average (4.2% of their free energies' mean size). In 189 reactions with no outer waters, ωB97M-V by Psi4 was 0.9 kJ/mol from the main method on average (1.3% of their free energies' mean size).", "runs": "The runs below include those on rival forms, whose warnings needn't apply to the forms that are used."}, "results": [{"model": "with 12 outer waters", "equation": "[Mo(OH)₄(H₂O)₂] + C₂H₅NO₂ ⇌ [Mo(C₂H₄NO₂)(OH)₃(H₂O)] + 2 H₂O", "known_error": "We found too few measured constants of this sort to check it. As a rough guide, this is the check of our binding constants. Against 553 binding constants that were measured, or follow from measured constants, ωB97M-V's values with 12 outer waters were 2.5 powers of ten off on average (50% of their mean size), with a mean error of +1.8.", "scatter": "Independent searches of one solute's outer waters scatter by about 6 kJ/mol, which here is a standard deviation of about 1.4 in the value.", "log₁₀ K of exchange": {"ωB97M-V": 4.3, "PBE0-D3(BJ)": 5.1, "r²SCAN-D4": 2.7}, "agreement": "The 3 methods agree in sign, and span 2.4, or 56% of ωB97M-V's value. They share the structures and the model of the water, whose errors aren't in that spread."}, {"model": "with no outer waters", "equation": "[Mo(OH)₄(H₂O)₂] + C₂H₅NO₂ ⇌ [Mo(C₂H₄NO₂)(OH)₃(H₂O)] + 2 H₂O", "known_error": "We found too few measured constants of this sort to check it. As a rough guide, this is the check of our binding constants. Against 553 binding constants that were measured, or follow from measured constants, ωB97M-V's values with no outer waters were 9.3 powers of ten off on average (185% of their mean size), with a mean error of +9.3.", "log₁₀ K of exchange": {"ωB97M-V": 8.9, "PBE0-D3(BJ)": 9.5, "r²SCAN-D4": 7.9, "LC-ωPBE-D3(BJ)": 10.0}, "agreement": "The 4 methods agree in sign, and span 2.1, or 24% of ωB97M-V's value. They share the structures and the model of the water, whose errors aren't in that spread.", "in_another_continuum": {"ωB97M-V in C-PCM": 11.6}, "repeats": {"ωB97M-V": 8.91, "ωB97M-V/def2-QZVPPD": 9.1, "ωB97M-V by Psi4": 8.85}}], "free_energy's_parts_kJ_per_mol": {"ωB97M-V energy in a vacuum": -168.2, "ωB97M-V SMD solvation": 131.2, "B3LYP-D4 nuclear motion, with spin and symmetry": -13.8, "total with no outer waters": -50.8, "ωB97M-V change to the model with outer waters": 26.5, "total with 12 outer waters": -24.3}, "species": [{"species": "[Mo(OH)₄(H₂O)₂]", "spin": "triplet", "spins_tried": ["triplet", "singlet"], "ωB97M-V_⟨S²⟩": 2.008, "coordination_number": 6, "shape": "distorted octahedral", "opposite_each_other": ["H₂O and OH", "H₂O and OH", "OH and OH"], "bonds_to_the_centre": [{"donor": "OH", "B3LYP-D4_lengths_Å": [1.922, 1.964, 1.965, 2.004], "ωB97M-V_bond_orders": [0.83, 0.73, 0.72, 0.67]}, {"donor": "H₂O", "B3LYP-D4_lengths_Å": [2.243, 2.336], "ωB97M-V_bond_orders": [0.25, 0.21]}], "ωB97M-V_charges_e": {"Mo": 1.69, "OH, on average": -0.5, "H₂O, on average": 0.15}, "ωB97M-V_spin_on_the_centre": 1.86, "most_positive_proton": {"on": "O", "ωB97M-V_charge_e": 0.439, "B3LYP-D4_bond_length_Å": 0.972}, "ωB97M-V_levels_eV": {"highest filled": -8.142, "lowest empty": 0.595}, "ωB97M-V_dipole_D": 12.81, "ωB97M-V_SMD_solvation_energy_kJ_per_mol": -195.0, "B3LYP-D4_zero_point_energy_kJ_per_mol": 265.1, "symmetry_number": 2, "searched": {"relaxations by the learned potential": 660, "constitutions ranked by DFT": 36, "forms that DFT began to relax": 19}, "other_forms": [{"form": "[Mo(OH)₄(H₂O)]", "spin": "triplet", "shape": "trigonal bipyramidal", "donors": {"OH": 4, "H₂O": 1}, "free_energy_above_it_with_no_outer_waters_kJ_per_mol": {"ωB97M-V": -6.7, "PBE0-D3(BJ)": -12.8, "r²SCAN-D4": -6.5, "LC-ωPBE-D3(BJ)": -9.7}}, {"form": "[MoO(OH)₂(H₂O)₂]", "spin": "singlet", "shape": "square pyramidal", "donors": {"H₂O": 2, "OH": 2, "O": 1}, "free_energy_above_it_with_no_outer_waters_kJ_per_mol": {"ωB97M-V": 14.5, "PBE0-D3(BJ)": 26.6, "r²SCAN-D4": 43.4, "LC-ωPBE-D3(BJ)": 31.9}}], "forms_compared_with_outer_waters": {"about": "Each is from its own search, and as DFT left it. Their free energies are by ωB97M-V and the learned potential's vibrations, and are unsure by about 10 kJ/mol. ", "forms": [{"form": "[Mo(OH)₄(H₂O)₂]", "spin": "triplet", "shape": "octahedral", "donors": {"OH": 4, "H₂O": 2}, "free_energy_kJ_per_mol": 0}, {"form": "[Mo(OH)₄(H₂O)]", "spin": "triplet", "shape": "trigonal bipyramidal", "donors": {"OH": 4, "H₂O": 1}, "free_energy_kJ_per_mol": 23}]}, "its_clusters_with_outer_waters": [{"hydrogen_bonds_given_to_the_outer_waters": 7, "hydrogen_bonds_taken_from_them": 7, "ωB97M-V_charge_on_them_e": -0.03, "B3LYP-D4_bonds_to_the_centre_Å": {"OH": [1.901, 1.989, 1.991, 2.037], "H₂O": [2.216, 2.295]}, "ωB97M-V_chemical_potential_less_that_with_no_outer_waters_kJ_per_mol": -21.1}, {"hydrogen_bonds_given_to_the_outer_waters": 7, "hydrogen_bonds_taken_from_them": 6, "ωB97M-V_charge_on_them_e": 0.01, "B3LYP-D4_bonds_to_the_centre_Å": {"OH": [1.936, 1.955, 1.976, 2.065], "H₂O": [2.17, 2.289]}, "ωB97M-V_chemical_potential_less_that_with_no_outer_waters_kJ_per_mol": -24.9}]}, {"species": "C₂H₅NO₂", "spin": "singlet", "the_ligands'_movable_protons_are_on": {"amine N": 1}, "most_positive_proton": {"on": "N", "ωB97M-V_charge_e": 0.39, "B3LYP-D4_bond_length_Å": 1.029}, "ωB97M-V_most_negative_donor's_charge_e": -0.76, "ωB97M-V_levels_eV": {"highest filled": -9.966, "lowest empty": 1.012}, "ωB97M-V_dipole_D": 15.44, "ωB97M-V_SMD_solvation_energy_kJ_per_mol": -195.6, "B3LYP-D4_zero_point_energy_kJ_per_mol": 213.5, "symmetry_number": 1, "searched": {"relaxations by the learned potential": 264, "constitutions ranked by DFT": 4, "forms that DFT began to relax": 11}, "its_clusters_with_outer_waters": [{"hydrogen_bonds_given_to_the_outer_waters": 3, "hydrogen_bonds_taken_from_them": 3, "ωB97M-V_charge_on_them_e": -0.06, "ωB97M-V_chemical_potential_less_that_with_no_outer_waters_kJ_per_mol": -8.4}, {"hydrogen_bonds_given_to_the_outer_waters": 2, "hydrogen_bonds_taken_from_them": 3, "ωB97M-V_charge_on_them_e": -0.11, "ωB97M-V_chemical_potential_less_that_with_no_outer_waters_kJ_per_mol": -5.4}, {"hydrogen_bonds_given_to_the_outer_waters": 3, "hydrogen_bonds_taken_from_them": 5, "ωB97M-V_charge_on_them_e": -0.12, "ωB97M-V_chemical_potential_less_that_with_no_outer_waters_kJ_per_mol": -6.4}]}, {"species": "[Mo(C₂H₄NO₂)(OH)₃(H₂O)]", "spin": "triplet", "spins_tried": ["triplet", "singlet"], "ωB97M-V_⟨S²⟩": 2.009, "coordination_number": 6, "shape": "distorted octahedral", "opposite_each_other": ["H₂O and OH", "OH and amine N of C₂H₄NO₂", "OH and carboxyl O of C₂H₄NO₂"], "bonds_to_the_centre": [{"donor": "carboxyl O of C₂H₄NO₂", "B3LYP-D4_lengths_Å": [2.073], "ωB97M-V_bond_orders": [0.47]}, {"donor": "amine N of C₂H₄NO₂", "B3LYP-D4_lengths_Å": [2.282], "ωB97M-V_bond_orders": [0.33]}, {"donor": "OH", "B3LYP-D4_lengths_Å": [1.925, 1.941, 1.988], "ωB97M-V_bond_orders": [0.83, 0.8, 0.71]}, {"donor": "H₂O", "B3LYP-D4_lengths_Å": [2.238], "ωB97M-V_bond_orders": [0.26]}], "ωB97M-V_charges_e": {"Mo": 1.67, "C₂H₄NO₂": -0.43, "OH, on average": -0.47, "H₂O": 0.17}, "ωB97M-V_spin_on_the_centre": 1.86, "most_positive_proton": {"on": "O", "ωB97M-V_charge_e": 0.439, "B3LYP-D4_bond_length_Å": 0.972}, "ωB97M-V_levels_eV": {"highest filled": -8.105, "lowest empty": 0.268}, "ωB97M-V_dipole_D": 14.23, "ωB97M-V_SMD_solvation_energy_kJ_per_mol": -197.8, "B3LYP-D4_zero_point_energy_kJ_per_mol": 352.8, "symmetry_number": 0.5, "searched": {"relaxations by the learned potential": 352, "constitutions ranked by DFT": 59, "forms that DFT began to relax": 18}, "other_forms": [{"form": "[MoO(C₂H₄NO₂)(OH)(H₂O)₂]", "spin": "singlet", "shape": "octahedral", "donors": {"amine N of C₂H₄NO₂": 1, "carboxyl O of C₂H₄NO₂": 1, "OH": 1, "O": 1, "H₂O": 2}, "free_energy_above_it_with_no_outer_waters_kJ_per_mol": {"ωB97M-V": 9.4, "PBE0-D3(BJ)": 29.7, "r²SCAN-D4": 40.8, "LC-ωPBE-D3(BJ)": 31.1}}, {"form": "[MoO(C₂H₄NO₂)(OH)(H₂O)]", "spin": "singlet", "shape": "trigonal bipyramidal", "donors": {"amine N of C₂H₄NO₂": 1, "carboxyl O of C₂H₄NO₂": 1, "OH": 1, "O": 1, "H₂O": 1}, "free_energy_above_it_with_no_outer_waters_kJ_per_mol": {"ωB97M-V": 3.2, "PBE0-D3(BJ)": 17.1, "r²SCAN-D4": 34.3, "LC-ωPBE-D3(BJ)": 22.1}}], "B3LYP-D4_harmonic_wavenumbers_cm⁻¹": "56 71 80 88 127 135 167 171 177 196 223 239 291 304 332 396 418 430 436 515 529 584 588 605 627 637 723 748 773 798 927 946 1074 1098 1162 1313 1332 1373 1421 1581 1584 1674 3077 3138 3472 3538 3732 3734 3750 3783 3808", "B3LYP-D4_atoms_Å": "Mo 0.000 0.000 0.000; N 0.343 -2.232 0.324; C -0.573 -2.788 1.332; C -1.035 -1.685 2.273; O -0.798 -0.480 1.852; O -1.607 -1.938 3.334; H 1.315 -2.354 0.624; H 0.257 -2.742 -0.559; H -0.120 -3.607 1.909; H -1.471 -3.183 0.833; O -0.605 1.844 0.019; O 1.317 -0.200 -1.390; O -1.610 -0.401 -1.096; O 1.775 0.573 1.237; H -0.103 2.451 0.589; H 1.071 -0.770 -2.138; H -1.706 -1.321 -1.384; H 2.647 0.321 0.889; H 1.761 0.283 2.165", "forms_compared_with_outer_waters": {"about": "Each is from its own search, and as DFT left it. Their free energies are by ωB97M-V and the learned potential's vibrations, and are unsure by about 10 kJ/mol. ", "forms": [{"form": "[Mo(C₂H₄NO₂)(OH)₃(H₂O)]", "spin": "triplet", "shape": "octahedral", "donors": {"amine N of C₂H₄NO₂": 1, "carboxyl O of C₂H₄NO₂": 1, "OH": 3, "H₂O": 1}, "free_energy_kJ_per_mol": 0}, {"form": "[MoO(C₂H₄NO₂)(OH)(H₂O)₂]", "spin": "singlet", "shape": "octahedral", "donors": {"amine N of C₂H₄NO₂": 1, "carboxyl O of C₂H₄NO₂": 1, "OH": 1, "O": 1, "H₂O": 2}, "free_energy_kJ_per_mol": 5}]}, "its_clusters_with_outer_waters": [{"hydrogen_bonds_given_to_the_outer_waters": 6, "hydrogen_bonds_taken_from_them": 5, "ωB97M-V_charge_on_them_e": 0.03, "B3LYP-D4_bonds_to_the_centre_Å": {"carboxyl O of C₂H₄NO₂": [2.076], "amine N of C₂H₄NO₂": [2.264], "OH": [1.939, 1.948, 2.012], "H₂O": [2.177]}, "ωB97M-V_chemical_potential_less_that_with_no_outer_waters_kJ_per_mol": -21.3}], "the_first_cluster's_B3LYP-D4_atoms_Å": "Mo 0.000 0.000 0.000; N 0.110 -2.087 0.869; C -0.900 -2.346 1.905; C -1.501 -1.041 2.395; O -1.243 -0.010 1.663; O -2.194 -0.994 3.421; H 1.046 -2.246 1.264; H -0.003 -2.749 0.092; H -0.483 -2.898 2.759; H -1.727 -2.944 1.492; O -0.508 1.806 -0.524; O 1.540 -0.554 -1.040; O -1.378 -0.659 -1.309; O 1.409 0.850 1.425; H -0.159 2.512 0.046; H 1.376 -1.162 -1.803; H -1.371 -1.629 -1.425; H 2.337 1.043 1.127; H 1.497 0.387 2.308; O -0.684 -3.449 -1.676; H -1.196 -4.155 -2.095; H -0.070 -3.113 -2.369; O 0.551 2.427 -3.035; H 1.485 2.217 -2.819; H 0.095 2.288 -2.174; O 1.008 -2.029 -3.305; H 0.464 -1.288 -3.686; H 1.695 -2.239 -3.955; O 1.859 -0.407 3.710; H 2.148 -1.281 3.356; H 1.123 -0.576 4.347; O 4.056 1.378 3.583; H 4.090 1.480 2.614; H 3.302 0.769 3.728; O 3.996 1.284 0.675; H 3.818 1.614 -0.232; H 4.151 0.318 0.537; O -0.239 -0.777 5.470; H -1.011 -0.912 4.883; H -0.169 -1.598 5.982; O 3.037 1.546 -1.982; H 3.688 1.215 -2.618; H 2.537 0.746 -1.681; O 3.833 -1.408 0.194; H 4.394 -1.906 -0.445; H 3.006 -1.169 -0.293; O 2.700 -2.597 2.329; H 3.235 -2.247 1.570; H 3.140 -3.407 2.626; O -0.665 0.018 -3.837; H -0.188 0.869 -3.705; H -1.014 -0.185 -2.926; O 5.445 -2.812 -1.559; H 5.656 -2.304 -2.358; H 5.012 -3.615 -1.891"}], "run_times": ["a search by a learned potential (OrbMol-v2, with a cheap continuum), with single points by B3LYP-D4 in C-PCM water in PySCF, 5 runs (3 to 15 atoms): 18 to 249 s each on 8 vCPUs (AMD EPYC, Intel Xeon).", "relaxation of the likeliest forms by B3LYP-D4 in C-PCM water, in PySCF, 6 runs (15 to 22 atoms): 93 to 1,071 s each on 8 vCPUs (AMD EPYC, Intel Xeon).", "a search by a learned potential (OrbMol-v2, with a cheap continuum), with single points and forces by B3LYP-D4 in C-PCM water in PySCF, 5 runs (15 to 22 atoms): 194 to 1,581 s each on 8 vCPUs (AMD EPYC, Intel Xeon).", "relaxation of the likeliest forms by B3LYP-D4 in C-PCM water, in PySCF, 3 runs (3 to 10 atoms): 17 to 198 s each on 4 vCPUs (AMD EPYC).", "vibrations by B3LYP-D4 in C-PCM water, in PySCF, 3 runs (3 to 12 atoms): 5 to 328 s each on 4 vCPUs (AMD EPYC, Intel Xeon).", "def2-TZVPD single points in PySCF, in four functionals in SMD water, and in ωB97M-V also in C-PCM and a vacuum, 18 runs (3 to 22 atoms): 11 to 1,844 s each on 4 vCPUs (AMD EPYC, Intel Xeon).", "vibrations by B3LYP-D4 in C-PCM water, in PySCF, 5 runs (12 to 19 atoms): 169 to 614 s each on 16 vCPUs (AMD EPYC, Intel Xeon).", "a search of outer waters by a learned potential (OrbMol-v2, with a cheap continuum), 9 runs (46 to 55 atoms): 441 to 1,246 s each on 32 vCPUs (AMD EPYC, Intel Xeon).", "relaxation with outer waters by B3LYP-D4 in C-PCM water, in PySCF, 15 runs (46 to 55 atoms): 357 to 2,539 s each on 16 vCPUs (AMD EPYC, Intel Xeon).", "a search of outer waters by a learned potential (OrbMol-v2, with a cheap continuum), with a closed-shell stand-in for the centre, 6 runs (48 to 55 atoms): 566 to 1,731 s each on 32 vCPUs (AMD EPYC, Intel Xeon).", "def2-TZVPD single points in PySCF, in three functionals in SMD water, 7 runs (46 to 51 atoms): 569 to 1,326 s each on 16 vCPUs (AMD EPYC, Intel Xeon).", "vibrations with outer waters by B3LYP-D4 in C-PCM water, in PySCF, 13 runs (46 to 55 atoms): 1,447 to 2,353 s each on 32 vCPUs (AMD EPYC, Intel Xeon).", "def2-TZVPD single points in PySCF, in three functionals in SMD water, 2 runs (55 atoms): 999 to 1,197 s each on 32 vCPUs (AMD EPYC).", "ωB97M-V/def2-QZVPPD single point in SMD water, in PySCF, 3 runs (3 to 15 atoms): 8 to 217 s each on 4 vCPUs (AMD EPYC).", "ωB97M-V/def2-QZVPPD single point in SMD water, in PySCF (19 atoms): 348 s on 8 vCPUs (AMD EPYC)."]}